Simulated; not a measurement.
{"formula": "Bi2IrS4Br", "space_group": "C2/m", "property": "effective masses", "method": {"name": "r²SCAN+rVV10 without spin–orbit coupling or phonons, as the bare bands' conductivity masses, averaged over each edge's carriers at 300 K", "program": "The DFT code and BoltzTraP2 26.3.1", "known_error": "In our tests against HSE06 with spin–orbit coupling, r²SCAN's mean masses were 8% off for the electrons of 12 semiconductors and 13% off for the holes of nine, which were mostly too light."}, "notes": ["A carrier's mass is the harmonic mean over directions.", "The distance to the next band is the least at one k-point, among the states within 0.1 eV of the edge.", "Spin–orbit coupling on its heavy atoms can change the masses markedly.", "Coordinates of k are in the reciprocal axes of the conventional cell."], "caution": "The crystal's structure or ground state is in some doubt; see the notes after the results.", "values": {"electron_mass_mₑ": 0.48, "electron_masses_by_direction_mₑ": {"along b": 0.43, "at 2° from [101]": 0.46, "at 5° from [10−1]": 0.59}, "electron_mass_within_layers_mₑ": 0.45, "electron_density_of_states_mass_mₑ": 0.47, "effective_density_of_conduction_states_at_300_K_per_cm3": 8.1e+18, "conduction_bottom_at": "Γ", "distance_to_the_next_conduction_band_eV": 0.51, "hole_mass_mₑ": 0.51, "hole_masses_by_direction_mₑ": {"at 3° from [101]": 0.31, "along b": 0.51, "at 10° from [10−1]": 1.3}, "hole_mass_within_layers_mₑ": 0.39, "hole_density_of_states_mass_mₑ": 0.56, "effective_density_of_valence_states_at_300_K_per_cm3": 1.1e+19, "valence_top_at": "zone-boundary point k = (1, 0, −0.5)", "distance_to_the_next_valence_band_eV": 0.78}, "structure": {"cell": {"a": 11.306, "b": 3.752, "c": 10.098, "beta": 115.67}, "sites": [["Bi", "4i", 0.184, 0, 0.7606], ["Ir", "2a", 0, 0, 0], ["S", "4i", 0.1555, 0, 0.2525], ["S", "4i", 0.3833, 0, 0.0343], ["Br", "2d", 0, 0.5, 0.5]], "relaxed_in": "r²SCAN+rVV10", "starting_structure": "a calculated one from the Open Quantum Materials Database"}, "ground_state": {"method": "r²SCAN+rVV10", "program": "dft", "energy_above_hull_meV_per_atom": 57, "magnetic_order": "none"}, "notes_on_the_results": {"notes": ["The remaining notes are on the crystal's structure and ground state.", "In our tests on compounds of Rh, Ir, Pd, Pt or Au with oxygen or a halogen, so narrow a gap in r²SCAN+rVV10 was typically 45 to 65% narrower than HSE06's, which may itself be too wide."]}, "run_times": {"this_property": ["r²SCAN+rVV10 single point with band energies, 5 runs (8 atoms, 135 k-points): from 8 s (bands at 82 k-points) to 15 s (bands at 267 k-points) on 16 vCPUs (Intel Xeon), summing to 59 s.", "BoltzTraP2, band interpolation and Boltzmann transport (8 atoms, 2 bands, 607 irreducible k-points): 6 s on 4 vCPUs (Intel Xeon).", "Together these used 16 vCPU-minutes."]}}